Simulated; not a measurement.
{"formula": "In2S3", "space_group": "I4_1md", "property": "electric field gradients and quadrupole couplings", "method": {"name": "r²SCAN+rVV10", "program": "dft", "known_error": "In our tests on 74 crystals, 83 quadrupole couplings of various elements lay typically 10% from the measured ones, and within 25% four times in five, though small ones can be far off."}, "notes": ["The gradients are for atoms at rest. Vzz is the tensor's principal value of largest size. A coupling is the size of eQVzz/h, for the isotope's tabulated quadrupole moment Q (Stone, IAEA, INDC(NDS)-0833, 2021). A site's number counts its element's sites in the structure's order.", "Spin–orbit coupling is left out, which can move the gradients at and beside In. In our tests it moved some heavy elements' by next to nothing, and Bi's in Bi₂Se₃ by over half.", "The remaining notes are on the crystal's structure and ground state.", "The gap in r²SCAN+rVV10 is typically 20 to 30% too narrow, by our tests."], "values": {"sites": {"In": {"Vzz_1e21_V_per_m2": -10.6, "asymmetry": 0.63, "Vzz_axis": "towards a neighbouring S", "isotope": "115In", "quadrupole_coupling_size_MHz": 197, "highest_NQR_line_MHz": 31.8}, "S1": {"Vzz_1e21_V_per_m2": -14.8, "asymmetry": 0.39, "isotope": "33S", "quadrupole_coupling_size_MHz": 24.8, "highest_NQR_line_MHz": 12.7}, "S2": {"Vzz_1e21_V_per_m2": -4.93, "asymmetry": 0.32, "isotope": "33S", "quadrupole_coupling_size_MHz": 8.27, "highest_NQR_line_MHz": 4.2}}}, "structure": {"cell": {"a": 7.224, "c": 11.431}, "sites": [["In", "8b", 0, 0.2365, 0], ["S", "4a", 0, 0, 0.621], ["S", "8b", 0, 0.2473, 0.216]], "relaxed_in": "r²SCAN+rVV10", "starting_structure": "a calculated one from the Alexandria database"}, "ground_state": {"method": "r²SCAN+rVV10", "program": "dft", "energy_above_hull_meV_per_atom": 108, "magnetic_order": "none"}, "notes_on_the_results": {"notes": ["By Löwdin's projections, In's p orbital along the axis of Vzz holds 0.53 electrons, and the two across it 0.48 each on average. These counts move charge from anions to cations, so they compare only between sites with like neighbours, and to about 0.03 electron. In our tests an imbalance of under 0.2 electron followed the gradient poorly.", "The remaining notes are on the crystal's structure and ground state.", "The crystal lies 108 meV per atom above another structure of this formula, a measured one (COD 4000813) in space group I4_1/amd."]}, "run_times": {"this_property": ["r²SCAN+rVV10 single point with electric field gradients (10 atoms, 5×5×5 k-mesh): 21 s on 4 vCPUs (AMD EPYC).", "r²SCAN+rVV10 single point (10 atoms, 5×5×5 k-mesh): 23 s on 4 vCPUs (AMD EPYC).", "Together these used 2.9 vCPU-minutes."]}}